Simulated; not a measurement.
{"formula": "SrCaPtZn", "space_group": "Amm2", "property": "electric field gradients and quadrupole couplings", "method": {"name": "r²SCAN", "program": "dft", "known_error": "These runs use's own PAW data, which differ from the ground state's."}, "notes": ["The gradients are for atoms at rest. Vzz is the tensor's principal value of largest size. A coupling is the size of eQVzz/h, for the isotope's tabulated quadrupole moment Q (Stone, IAEA, INDC(NDS)-0833, 2021).", "Spin–orbit coupling is left out, which can move the gradients at and beside Pt. In our tests it moved some heavy elements' by next to nothing, and Bi's in Bi₂Se₃ by over half.", "We haven't compared a gradient at Pt with measurement, so the known error doesn't cover it."], "caution": "Some of these results are doubtful; see the notes after them.", "structure": {"cell": {"a": 4.35, "b": 4.365, "c": 11.163}, "sites": [["Sr", "2a", 0, 0, 0], ["Ca", "2b", 0.5, 0, 0.2846], ["Pt", "2a", 0, 0, 0.7113], ["Zn", "2b", 0.5, 0, 0.5939]], "relaxed_in": "r²SCAN", "starting_structure": "a calculated one from the Alexandria database"}, "values": {"sites": {"Sr": {"Vzz_1e21_V_per_m2": 3.34, "asymmetry": 0.42, "isotope": "87Sr", "quadrupole_coupling_size_MHz": 24.6, "highest_NQR_line_MHz": 4.04}, "Ca": {"Vzz_1e21_V_per_m2": 1.94, "asymmetry": 0.82, "isotope": "43Ca", "quadrupole_coupling_size_MHz": 1.91, "highest_NQR_line_MHz": 0.38}, "Pt": {"Vzz_1e21_V_per_m2": -14.6, "asymmetry": 0.59, "Vzz_axis": "along a"}, "Zn": {"Vzz_1e21_V_per_m2": 6.76, "asymmetry": 0.49, "isotope": "67Zn", "quadrupole_coupling_size_MHz": 19.9, "highest_NQR_line_MHz": 5.74}}}, "ground_state": {"method": "r²SCAN", "program": "dft", "energy_above_hull_meV_per_atom": 23, "magnetic_order": "none"}, "notes_on_the_results": {"notes": ["By Löwdin's projections in the DFT code, Pt's d orbitals hold 9.28 electrons, and dxy + dx²−y² − (dxz + dyz)/2 − dz² is +0.02, with z along the axis of Vzz. These counts move charge from anions to cations, so they compare only between sites with like neighbours, and to about 0.03 electron. A positive imbalance makes Vzz more positive, but uneven p orbitals, which aren't counted, often outweigh it.", "The gradient at Pt is what is left of large parts that cancel.", "At Sr, Ca and Zn, a coarser mesh of k-points may change the gradient by up to a quarter, or by 0.04 × 10²¹ V/m² where it is small.", "Where the asymmetry is near 1, Vzz's sign and axis say little."]}, "run_times": {"this_property": ["r²SCAN single point with electric field gradients (4 atoms, 9,438 k-points): 4.8 min on 4 vCPUs (Intel Xeon).", "r²SCAN single point with electric field gradients on a coarser k-mesh as a check (4 atoms, 3,960 k-points): 2.6 min on 4 vCPUs (Intel Xeon).", "r²SCAN single point (4 atoms, 2,112 k-points): 46 s on 4 vCPUs (AMD EPYC).", "Together these used 32 vCPU-minutes."]}}